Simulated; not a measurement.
{"formula": "Pt2Al", "space_group": "Pnma", "property": "vacancy", "of": {"defect": "Pt vacancy", "site": ["Pt", "4c", 0.0455, 0.25, 0.2092], "charge": 0}, "method": {"name": "r²SCAN supercell, relaxed in a fixed cell", "program": "dft", "known_error": "In 25 pure metals the vacancy's energy was 0.3 eV from the measured one on average and up to 1.1 eV off; no alloy or metallic compound was checked, and of magnetic compounds only two oxides, whose O vacancies were 0.3 and 0.9 eV too high."}, "notes": ["It is in a supercell of 48 atoms that repeats every 9.6 Å.", "In the compound the chemical potential of Pt is at most its element's, and wherever it is lower, the vacancy costs less by as much.", "An element's sites are numbered in the order in which the structure lists them.", "The values leave out spin–orbit coupling."], "structure": {"cell": {"a": 5.419, "b": 4.07, "c": 7.94}, "sites": [["Pt", "4c", 0.0455, 0.25, 0.2092], ["Pt", "4c", 0.1594, 0.25, 0.5684], ["Al", "4c", 0.1893, 0.25, 0.8962]], "relaxed_in": "r²SCAN", "starting_structure": "a calculated one from the Materials Project"}, "values": {"formation_energy_with_its_atom_put_in_its_element_eV": 1.28, "the_same_with_no_atom_moved_eV": 1.48, "element_as": "fcc Pt (space group Fm-3m)", "change_of_net_moment_muB": 0.0}, "ground_state": {"method": "r²SCAN", "program": "dft", "energy_above_hull_meV_per_atom": 0, "magnetic_order": "none"}, "notes_on_the_results": {"notes": ["Of the sites that DFT relaxed, the cheapest is Pt1.", "Relaxing moves the nearest atoms: 5 Al by 0.01 to 0.13 Å inwards; 8 Pt by between 0.09 Å inwards and 0.02 Å outwards.", "A learned potential (PET-OMat) gave DFT its first guesses, and found no other low minimum by pushing the atoms around this vacancy. Also relaxed: Pt2, 0.07 eV higher (its largest move is Al's 0.19 Å)."]}, "run_times": {"this_property": ["The learned potential PET-OMat, relaxations of a supercell with a vacancy (47 atoms, 2 defect positions): 22 s on 16 vCPUs (Intel Xeon).", "r²SCAN relaxation in a fixed cell, 3 runs (3×3×3 k-mesh): from 2.1 min (48 atoms, 4 steps) to 2.7 min (47 atoms, 4 steps) on 16 vCPUs (AMD EPYC), summing to 7.0 min.", "r²SCAN single point, 9 runs: from 14 s (12 atoms, 864 k-points) to 3.2 min (47 atoms, 3×3×3 k-mesh, spin-polarised) on 16 vCPUs, summing to 16 min.", "r²SCAN single point (12 atoms, 108 k-points): 5 s on 4 vCPUs (AMD EPYC).", "Together these used 6.3 vCPU-hours.", "Its runs, timed or not, include those on the perfect crystal, but not any shared ones behind its element's energy."]}}